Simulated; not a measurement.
{"about": "The threshold displacement energy is the least kinetic energy that one atom of a crystal has to be given for a defect to be left behind. It decides which ions and electrons damage the crystal in plasma etching, ion implantation and electron microscopy, and it depends strongly on the direction of the kick.", "case": "O, bonded to 3 In and 1 Zn, in InGaZnO4 (layered, Ga/Zn-ordered structure), kicked in one direction (random direction 4, along [0.54 −0.85 1], 38° from pointing at a bonded neighbour)", "series": ["Displacing O, bonded to 3 In and 1 Zn, in InGaZnO4 (layered, Ga/Zn-ordered structure), as the kick's direction (indexed in axes of about 5.8, 3.3 and 8.6 Å) changes", "Displacing an atom Q, bonded to 3 A and 1 Z, in crystals AXZQ4 of the layered, Ga/Zn-ordered structure, with the kick's direction fixed (random direction 4, along [0.54 −0.85 1], 38° from pointing at a bonded neighbour), as the crystal changes"], "method": "Born–Oppenheimer molecular dynamics in r²SCAN, in VASP (plane waves to 400 eV, the PAW files In_d_GW, Ga_d_GW, Zn_GW, O_GW_new, the Γ point alone, no spin, and Gaussian smearing of 0.1 eV), in a cell of 182 atoms at the lattice constants of r²SCAN. One atom of the relaxed crystal is given the kick, and our own velocity Verlet integrator moves the atoms on VASP's forces. Friction on the half of the atoms that lie farthest from the kick stands in for the rest of the crystal. A trajectory ends once every atom is back on a site of its own element, though not necessarily its first one, or once the damage has stopped changing. What is left is then relaxed, and counts as damage if an atom is still out of place and the cell lies over 0.5 eV above the perfect one. The kick is raised in strides of 20%, or more while no atom gets far, and the first stride that leaves damage is halved. Where an atom first went over 1.8 bonds and came back, at under two thirds of the threshold, the kicks 9.5% on either side are tried too. This ordered crystal stands in for the films in chips, which are mostly amorphous.", "limits": "The nuclei are classical and start at rest, with no thermal or zero-point motion, which would blur the threshold. The electrons stay in their lowest state without spin, so excited states and doping play no part. The cell as a whole is neutral, though a vacancy and an interstitial in it can take opposite charges. Damage counts as lasting if it's still there at the end, however small the barrier to its healing, so much of it may not survive at room temperature. A stronger kick doesn't always leave more damage, and a narrow window of damage can be missed between the kicks that were tried, or below them.", "tests_of_the_method": "The cell's size, the friction and the rules for ending a trajectory were tested without DFT, on 180 thresholds in eight classical models of Si, diamond, SiC, GaN, CdTe, quartz and MgO, against longer runs in cells of about 4,000 atoms with no friction, and with the damage relaxed in both. Of the thresholds for any damage, 60% were the same and 86% within 20%, but 8% differed by over a factor of 1.5, and those for a vacancy and an interstitial did about as well. In the same models a search in steps of 9.5% found a lower window of damage in a tenth of the cases, a median 30% lower. The PAW files' errors at short range are from two free atoms' energy in r²SCAN, in VASP at 400 eV, less that with all electrons, in PySCF. Of 24 relaxed vacancy–interstitial pairs that were drawn at random (in Al2O3, AlN, GaAs, Ge, MgO, Si3N4, SiC, SiGe, SiO2), and run for 0.5 ps at about 250 K, 24 lasted. ", "lab_check": "In oxides this method missed its check against measurements. It sets r²SCAN's least threshold for a vacancy and an interstitial, over 10 to 16 directions, against one study's least threshold for each atom, as measured by irradiation with electrons: Al in Al2O3, 16.4 against 18 eV (−9%, Radiation Effects 74, 181 (1983)); O in Al2O3, 21.6 against 76 eV (−72%, Radiation Effects 74, 181 (1983)); O in MgO, 19.7 against 49 eV (−60%, J. Chem. Phys. 90, 807 (1989)). Other measurements for O in Al2O3 run from 40 to 90 eV. The median error is 60%, against a pass mark of 25%. Of the 3 pairs whose measured values differ by a factor of 1.5 or more, 3 are in the right order, against a mark of 80%, and the error in their log ratios is 81% of those ratios' size, against a mark of 50%. That is 3 of the 6 atoms that were planned, and the rest were left out for their cost and their little use in chips. Our damage may be among any element and has to last only a picosecond or less, whereas a measurement is put down to one element, and sees only defects that last far longer. The cause of the miss isn't known. These lowest pairs were each run for 0.5 ps at about 280 K and at 890 K. That of O in Al2O3 healed in one of its two runs, but the next lowest, at 23.7 eV, lasted, as did the other two.", "crystal_in_r²SCAN": {"name": "InGaZnO4 (layered, Ga/Zn-ordered structure)", "axes_in_which_directions_are_indexed_Å": {"a": [5.763, 0.0, 0.001], "b": [0.0, 3.3, 0.0], "c": [0.002, 0.0, 8.599]}, "volume_per_atom_Å³": 11.68, "masses_Da": {"In": 114.82, "Ga": 69.72, "Zn": 65.38, "O": 16.0}, "shortest_distance_between_the_supercell's_images_Å": 13.2, "the_struck_atom's_bonds_Å": {"Zn": [1.99], "In": [2.15, 2.17, 2.17]}, "the_struck_atom's_Bader_charge": -1.28, "mean_Bader_charges": {"In": 1.94, "Ga": 1.92, "Zn": 1.32, "O": -1.29}}, "direction": {"name": "random direction 4, along [0.54 −0.85 1], 38° from pointing at a bonded neighbour", "unit_vector": [0.327, -0.292, 0.899], "atoms_near_its_line": [{"element": "In", "ahead_Å": 1.71, "aside_Å": 1.33}, {"element": "O", "ahead_Å": 2.08, "aside_Å": 1.95}, {"element": "O", "ahead_Å": 2.45, "aside_Å": 1.37}, {"element": "Zn", "ahead_Å": 4.22, "aside_Å": 1.37}, {"element": "O", "ahead_Å": 4.71, "aside_Å": 0.71}]}, "threshold_displacement_energy_in_r²SCAN": {"for_any_lasting_damage": {"eV": 18.0, "between_eV": [17.2, 18.8]}, "for_a_vacancy_and_an_interstitial": {"eV": 18.0, "between_eV": [17.2, 18.8]}, "about": "Each is the middle of the two kicks that it lies between. The second needs an empty site: one that is left over when as many sites as possible are each given an atom of their own, within 0.8 of their shortest bond, or 0.65 for an atom of another element that has a nearer site. The second is usually sought up to three times the first, or 153 eV. The first also counts switched bonds and swapped atoms, if they cost over 0.5 eV. Either counts damage among any of the crystal's elements, and not only the struck one."}, "kicks_tried_in_r²SCAN": [{"kick_eV": 11.9, "outcome": "no damage: the crystal healed", "farthest_move_of_the_struck_atom_Å": 2.08, "most_kinetic_energy_of_another_atom_eV": 1.4, "fs": 112, "steps": 56, "drift_in_energy_as_percent_of_the_kick": -1.5}, {"kick_eV": 14.3, "outcome": "no damage: the crystal healed", "farthest_move_of_the_struck_atom_Å": 2.54, "most_kinetic_energy_of_another_atom_eV": 1.4, "fs": 152, "steps": 66, "drift_in_energy_as_percent_of_the_kick": -1.8}, {"kick_eV": 17.2, "outcome": "no damage: the crystal healed", "farthest_move_of_the_struck_atom_Å": 3.12, "most_kinetic_energy_of_another_atom_eV": 1.4, "fs": 349, "steps": 122, "drift_in_energy_as_percent_of_the_kick": -3.0}, {"kick_eV": 18.8, "outcome": "damage (empty sites: 1 O; atoms between sites or sharing one: 1 O)", "farthest_move_of_the_struck_atom_Å": 3.91, "most_kinetic_energy_of_another_atom_eV": 1.4, "stored_energy_eV": 6.06, "fs": 472, "steps": 158, "drift_in_energy_as_percent_of_the_kick": -5.7}, {"kick_eV": 20.6, "outcome": "damage (empty sites: 1 O; atoms between sites or sharing one: 2 O)", "farthest_move_of_the_struck_atom_Å": 5.27, "most_kinetic_energy_of_another_atom_eV": 1.5, "stored_energy_eV": 6.03, "fs": 525, "steps": 178, "drift_in_energy_as_percent_of_the_kick": -6.1}], "course_of_the_weakest_damaging_kick_in_r²SCAN": {"kick_eV": 18.8, "columns": ["fs", "the struck atom's distance from its site, Å", "its kinetic energy, eV", "the cell's potential energy, eV"], "rows": [[2.99, 0.44, 17.25, 1.55], [3.74, 0.55, 16.34, 2.45], [6.04, 0.85, 12.54, 6.15], [8.54, 1.13, 9.4, 8.74], [12.49, 1.49, 9.27, 7.31], [18.91, 2.02, 7.27, 7.89], [28.63, 2.78, 4.71, 11.28], [41.47, 3.38, 1.23, 13.68], [63.05, 3.45, 0.39, 13.07], [94.76, 3.5, 0.13, 12.9], [138.74, 3.29, 0.03, 12.87], [209.11, 3.63, 0.18, 11.3], [314.1, 3.61, 0.04, 10.67], [467.85, 3.39, 0.04, 9.57]], "highest_potential_energy": {"eV": 14.78, "as_percent_of_the_kick": 79, "fs": 37.5, "the_struck_atom's_distance_from_its_site_Å": 3.28}, "most_kinetic_energy_of_another_atom": {"element": "O", "eV": 1.45, "fs": 18.9}, "closest_approaches_Å": {"Ga–Ga": 2.8, "Ga–In": 3.03, "Ga–O": 1.55, "Ga–Zn": 2.76, "In–In": 2.96, "In–O": 1.56, "In–Zn": 3.1, "O–O": 1.86, "O–Zn": 1.65, "Zn–Zn": 2.93}, "error_of_the_PAW_files_for_two_free_atoms_that_close_as_percent_of_the_kick": {"Ga–O": 0.9, "In–O": 0.4, "O–Zn": 0.4}}, "what_it_leaves_in_r²SCAN": {"kick_eV": 18.8, "the_struck_atom_ends": "between sites, 3.5 Å from its start", "empty_sites": [{"element": "O", "from_the_struck_atom's_site_Å": 0.0}], "atoms_out_of_place": 1, "those_atoms": [{"atom": "the struck O (number 12)", "moved_Å": 3.52, "nearest_site": "Zn", "from_that_site_Å": 1.96, "from_the_nearest_empty_site_or_its_periodic_image_Å": 3.52, "neighbours_Å": [["Ga", 1.84], ["Ga", 1.85], ["Zn", 1.9]]}], "atoms_that_took_a_like_atom's_site": 0, "stored_energy_eV": 6.06, "stored_as_percent_of_the_kick": 32}, "energies_by_method": {"about": "Single points in VASP, without spin, on the r²SCAN structures from the kick of 18.8 eV, each less the perfect cell's energy in the same method. They show how far the methods agree on the energies behind the threshold, and aren't thresholds themselves.", "potential_energy_of_its_highest_frame": {"r²SCAN": {"eV": 14.78}, "PBEsol": {"eV": 13.46, "percent_over_r²SCAN": -9.0}, "RPBE": {"eV": 14.26, "percent_over_r²SCAN": -3.6}, "HSE06": {"eV": 15.52, "percent_over_r²SCAN": 5.0}, "with_other_settings": {"r²SCAN on four k-points": {"eV": 14.95, "percent_over_r²SCAN": 1.1}}, "the_methods_agree_on_its_sign": true}, "energy_stored_in_the_relaxed_damage": {"r²SCAN": {"eV": 6.06}, "PBEsol": {"eV": 5.56, "percent_over_r²SCAN": -8.3}, "RPBE": {"eV": 6.1, "percent_over_r²SCAN": 0.7}, "HSE06": {"eV": 6.12, "percent_over_r²SCAN": 0.8}, "with_other_settings": {"r²SCAN on four k-points": {"eV": 6.06, "percent_over_r²SCAN": -0.1}}, "the_methods_agree_on_its_sign": true}, "spin": "In r²SCAN, a start from parallel moments on the atoms around the damage finds no lower state with spin."}, "projectiles_from_r²SCAN's_threshold_for_any_damage": {"about": "The least energy with which each could hand a free atom of this element 18.0 eV, in one head-on collision. These aren't a real ion's thresholds: it loses energy on its way in and pushes on several atoms at once, but in a compound can hand on more by way of another element's atom.", "ions_eV": {"H": 80.7, "He": 28.1, "B": 18.7, "F": 18.1, "Ar": 22.0, "As": 31.0, "Xe": 46.5}, "electron_keV": 118.0}, "doubts": ["Some of these results are doubtful; see the notes after them."], "structures": {"about": "Lengths are in Å, positions are Cartesian, and atoms are counted from 0.", "primitive_cell": {"symbols": ["In", "In", "Ga", "Ga", "Zn", "Zn", "O", "O", "O", "O", "O", "O", "O", "O"], "cell": [[5.7629, 0.0, 0.0012], [0.0, 3.3002, 0.0], [-2.0026, 0.0, 8.5986]], "positions": [[1.8802, 1.6501, 4.2999], [4.7616, 0.0, 4.3005], [-0.0501, 1.6501, 7.3654], [3.8104, 1.6501, 1.2344], [2.8194, 0.0, 7.2937], [0.9409, 0.0, 1.3061], [1.958, 1.6501, 0.9223], [1.8024, 1.6501, 7.6775], [3.8109, 1.6501, 3.1772], [-0.0506, 1.6501, 5.4226], [4.7297, 0.0, 1.0303], [-0.9694, 0.0, 7.5695], [0.902, 0.0, 3.2909], [2.8583, 0.0, 5.3089]]}, "struck_atom_of_the_primitive_cell": 12, "supercell_in_primitive_vectors": [[-2, -1, -1], [1, -2, -1], [1, -3, 1]], "struck_atom_of_the_supercell": {"number": 12, "starts_at": [-2.859, -9.9, -5.305]}, "supercell_after_the_kick_of_18.8_eV": {"symbols": ["In", "In", "Ga", "Ga", "Zn", "Zn", "O", "O", "O", "O", "O", "O", "O", "O", "In", "In", "Ga", "Ga", "Zn", "Zn", "O", "O", "O", "O", "O", "O", "O", "O", "In", "In", "Ga", "Ga", "Zn", "Zn", "O", "O", "O", "O", "O", "O", "O", "O", "In", "In", "Ga", "Ga", "Zn", "Zn", "O", "O", "O", "O", "O", "O", "O", "O", "In", "In", "Ga", "Ga", "Zn", "Zn", "O", "O", "O", "O", "O", "O", "O", "O", "In", "In", "Ga", "Ga", "Zn", "Zn", "O", "O", "O", "O", "O", "O", "O", "O", "In", "In", "Ga", "Ga", "Zn", "Zn", "O", "O", "O", "O", "O", "O", "O", "O", "In", "In", "Ga", "Ga", "Zn", "Zn", "O", "O", "O", "O", "O", "O", "O", "O", "In", "In", "Ga", "Ga", "Zn", "Zn", "O", "O", "O", "O", "O", "O", "O", "O", "In", "In", "Ga", "Ga", "Zn", "Zn", "O", "O", "O", "O", "O", "O", "O", "O", "In", "In", "Ga", "Ga", "Zn", "Zn", "O", "O", "O", "O", "O", "O", "O", "O", "In", "In", "Ga", "Ga", "Zn", "Zn", "O", "O", "O", "O", "O", "O", "O", "O", "In", "In", "Ga", "Ga", "Zn", "Zn", "O", "O", "O", "O", "O", "O", "O", "O"], "cell": [[-9.5233, -3.3002, -8.601], [7.7656, -6.6004, -8.5974], [3.7603, -9.9006, 8.5998]], "positions": [[-1.83, -8.12, -4.11], [1.01, -9.9, -4.34], [-3.72, -8.41, -1.17], [0.04, -8.26, -7.34], [-1.03, -9.92, -1.23], [-2.82, -9.91, -7.58], [-1.82, -8.29, -7.58], [-1.81, -7.96, -0.78], [0.05, -8.2, -5.4], [-3.84, -8.23, -3.34], [0.95, -9.9, -7.53], [-5.06, -9.92, -0.87], [-2.84, -9.91, -1.78], [-0.95, -9.92, -3.53], [-1.85, -4.91, -4.28], [1.04, -6.57, -4.3], [-3.82, -5.0, -1.23], [0.08, -4.96, -7.37], [-0.84, -6.43, -1.25], [-2.77, -6.61, -7.25], [-1.76, -4.98, -7.67], [-1.96, -4.86, -0.9], [0.08, -4.93, -5.42], [-3.8, -4.95, -3.18], [0.96, -6.62, -7.57], [-4.69, -6.69, -1.08], [-2.79, -6.6, -5.27], [-0.83, -6.5, -3.24], [3.89, -14.87, -4.36], [6.75, -16.51, -4.33], [2.0, -14.89, -1.25], [5.87, -14.79, -7.41], [4.81, -16.53, -1.34], [2.86, -16.5, -7.38], [4.0, -14.88, -7.67], [3.84, -14.86, -0.94], [5.82, -14.85, -5.44], [1.98, -14.9, -3.19], [6.73, -16.5, -7.57], [1.07, -16.54, -1.02], [2.89, -16.51, -5.36], [4.84, -16.52, -3.33], [3.87, -11.55, -4.29], [6.74, -13.19, -4.35], [1.94, -11.53, -1.22], [5.81, -11.5, -7.37], [4.81, -13.18, -1.33], [2.96, -13.26, -7.31], [3.95, -11.58, -7.69], [3.81, -11.52, -0.92], [5.76, -11.51, -5.42], [1.96, -11.54, -3.16], [6.79, -13.09, -7.4], [1.12, -13.24, -1.04], [2.91, -13.21, -5.32], [4.85, -13.21, -3.31], [1.88, -11.54, 4.34], [4.78, -13.19, 4.32], [-0.06, -11.57, 7.35], [3.79, -11.54, 1.22], [2.85, -13.15, 7.31], [1.0, -13.23, 1.32], [1.94, -11.53, 0.9], [1.81, -11.51, 7.66], [3.8, -11.55, 3.17], [-0.06, -11.56, 5.42], [4.71, -13.19, 1.02], [-0.99, -13.23, 7.56], [0.95, -13.19, 3.32], [2.89, -13.17, 5.33], [3.88, -8.25, -4.31], [6.73, -9.89, -4.38], [1.92, -8.24, -1.22], [5.82, -8.23, -7.42], [4.8, -9.86, -1.31], [2.94, -9.91, -7.32], [3.96, -8.26, -7.7], [3.79, -8.22, -0.89], [5.79, -8.24, -5.47], [1.95, -8.24, -3.17], [6.76, -9.86, -7.56], [0.98, -9.89, -1.08], [2.91, -9.9, -5.32], [4.86, -9.88, -3.29], [1.83, -8.26, 4.31], [4.75, -9.91, 4.25], [-0.12, -8.27, 7.34], [3.79, -8.23, 1.27], [2.87, -9.85, 7.3], [0.91, -9.89, 1.31], [1.94, -8.25, 0.93], [1.71, -8.29, 7.69], [3.76, -8.21, 3.2], [-0.1, -8.25, 5.41], [4.71, -9.88, 1.07], [-1.0, -9.93, 7.55], [0.9, -9.91, 3.3], [2.86, -9.88, 5.31], [3.89, -4.96, -4.32], [6.76, -6.59, -4.41], [2.02, -4.91, -1.21], [5.75, -4.95, -7.39], [4.8, -6.63, -1.38], [2.93, -6.62, -7.31], [3.89, -4.96, -7.67], [3.87, -4.99, -0.89], [5.78, -4.97, -5.44], [2.0, -4.93, -3.15], [6.74, -6.57, -7.58], [1.11, -6.55, -1.01], [2.91, -6.6, -5.31], [4.89, -6.61, -3.33], [1.83, -4.93, 4.33], [4.62, -6.61, 4.5], [-0.12, -4.92, 7.35], [3.85, -4.96, 1.3], [2.63, -6.59, 7.35], [0.98, -6.56, 1.32], [2.02, -4.92, 0.94], [1.71, -4.89, 7.68], [3.79, -5.0, 3.23], [-0.12, -4.91, 5.42], [4.79, -6.61, 1.16], [-0.99, -6.59, 7.56], [0.9, -6.58, 3.31], [2.72, -6.6, 5.37], [1.89, -1.65, 4.24], [4.75, -3.29, 4.29], [-0.05, -1.66, 7.18], [3.85, -1.69, 1.24], [2.84, -3.32, 7.33], [0.97, -3.27, 1.29], [1.99, -1.62, 0.92], [1.72, -1.64, 7.73], [3.8, -1.69, 3.19], [-0.06, -1.64, 5.32], [4.78, -3.34, 1.11], [-0.98, -3.22, 7.62], [0.89, -3.3, 3.27], [2.82, -3.28, 5.33], [1.89, 1.64, 4.22], [4.77, -0.01, 4.27], [-0.03, 1.65, 7.26], [3.89, 1.58, 1.2], [2.8, -0.01, 7.27], [0.97, 0.06, 1.24], [2.01, 1.69, 0.95], [1.77, 1.63, 7.68], [3.84, 1.63, 3.16], [-0.05, 1.63, 5.36], [4.82, -0.11, 1.22], [-0.94, -0.03, 7.55], [0.91, 0.0, 3.23], [2.84, -0.01, 5.29], [7.65, -11.59, 4.31], [10.53, -13.2, 4.22], [5.75, -11.5, 7.38], [9.51, -11.52, 1.24], [8.63, -13.26, 7.28], [6.68, -13.18, 1.3], [7.66, -11.52, 0.93], [7.61, -11.65, 7.71], [9.56, -11.53, 3.18], [5.73, -11.54, 5.44], [10.35, -13.19, 1.11], [4.84, -13.17, 7.59], [6.66, -13.21, 3.29], [8.65, -13.23, 5.3], [7.71, -8.39, 4.33], [10.57, -9.93, 4.33], [5.82, -8.1, 7.45], [9.57, -8.25, 1.27], [8.69, -10.06, 7.32], [6.68, -9.87, 1.3], [7.69, -8.19, 1.3], [7.72, -8.55, 7.85], [9.65, -8.31, 3.21], [5.72, -8.27, 5.19], [10.49, -9.9, 1.0], [4.86, -9.82, 7.53], [6.69, -9.96, 3.29], [8.66, -9.98, 5.34]]}}, "notes_on_the_results": {"doubts": ["At 18.8 eV the total energy drifted by -1.1 eV, or 6% of the kick."]}, "run_times": ["r²SCAN relaxation of the crystal's own cell in VASP (14 atoms): 1,549 s on 16 vCPUs (Intel Xeon).", "r²SCAN relaxation in VASP (182 atoms): 1,929 s on 32 vCPUs (Intel Xeon).", "a leg of a r²SCAN trajectory in VASP, 18 runs (182 atoms): 2,872 to 7,605 s each on 32 vCPUs (AMD EPYC, Intel Xeon).", "r²SCAN relaxation after a trajectory, in VASP, 3 runs (182 atoms): 1,222 to 5,507 s each on 32 vCPUs (AMD EPYC, Intel Xeon).", "single points in VASP (r²SCAN, PBEsol, RPBE), 3 runs (182 atoms): 587 to 2,383 s each on 32 vCPUs (AMD EPYC, Intel Xeon).", "single point in VASP (r²SCAN), 4 runs (182 atoms): 1,231 to 4,738 s each on 32 vCPUs (AMD EPYC, Intel Xeon).", "single points in VASP (r²SCAN, HSE06), 3 runs (182 atoms): 6,668 to 11,810 s each on 32 vCPUs (AMD EPYC, Intel Xeon).", "r²SCAN single point in VASP, with Bader's charges by critic2 (182 atoms): 679 s on 32 vCPUs (Intel Xeon)."]}